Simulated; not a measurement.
{"series": "recombinative desorption, as the site's atoms change (reaction: Br* + H* → HBr(g); crystal: Ge; face: (110); cover of the other sites: H; site: two top atoms that face each other across a trough)", "what_changes": "the site's atoms", "about": "These values are gathered from the members' own records, and the series may have further members that aren't given here. A pair of members is compared in the methods that have both. The methods disagree on it if two put it in opposite orders, each by more than any stated margin, and it's otherwise too close to tell if one is within that margin. Signs are counted likewise. A percentage is null where the mean size is within the margin. Agreement between methods doesn't show that they're right.", "quantities": [{"quantity": "the largest rise on the whole way from the reactants to the products, any desorption included, in eV", "methods_and_checks": ["Plane-wave PAW DFT on slabs in the DFT code, with no zero-point terms. A learned potential proposed the structures, r²SCAN+rVV10 converged them, and any other method is a single point on those. This sort of step missed our check against measurements. Against 6 measured barriers to the desorption of H₂ from Si, Ge and diamond, and of HCl and HBr from Ge, with zero-point terms added and the lowest of our mechanisms for each, r²SCAN+rVV10 was off by 0.33 eV on average (15% of their mean size), and too high in 4. On the same structures the error was 0.34 eV (15%) in HSE06-D3(BJ), 0.43 eV (19%) in rev-vdW-DF2, 0.49 eV (21%) in RPBE. Of 8 differences over 0.3 eV between those cases, r²SCAN+rVV10 had the right sign in 8, and was off by 0.63 eV (39%) on average. Most of the references rest on desorption peaks with an assumed prefactor, and are uncertain by about 15%. The largest misses, on diamond, are each for one mechanism. RPBE has no dispersion term, so can put a state that dispersion binds, as it does a large adsorbed molecule, far too high. The methods' agreement is therefore also counted without it."], "members": [{"member": "at two top atoms that face each other across a trough (Ge–Br and Ge–H)", "note": "No saddle was found.", "r²SCAN+rVV10": 2.56, "HSE06-D3(BJ)": 2.68, "rev-vdW-DF2": 2.33, "RPBE": 1.93}, {"member": "at two top atoms that face each other across a trough (Ge–Br and Sn–H)", "note": "No saddle was found.", "r²SCAN+rVV10": 2.21, "HSE06-D3(BJ)": 2.34, "rev-vdW-DF2": 1.95, "RPBE": 1.57}], "agreement": {"margin": 0.03, "all methods but RPBE": {"on_each_member's_sign": {"agree": 2, "disagree": 0}, "on_each_pair's_order": {"agree": 1, "disagree": 0}}, "all methods": {"on_each_member's_sign": {"agree": 2, "disagree": 0}, "on_each_pair's_order": {"agree": 1, "disagree": 0}}, "HSE06-D3(BJ) against r²SCAN+rVV10": {"on_each_member's_sign": {"agree": 2, "disagree": 0}, "on_each_pair's_order": {"agree": 1, "disagree": 0}, "mean_difference": 0.125, "mean_absolute_difference_as_percent_of_the_mean_size": 5.2, "mean_absolute_difference_in_changes_between_members_as_percent_of_their_mean_size": 2.9}, "rev-vdW-DF2 against r²SCAN+rVV10": {"on_each_member's_sign": {"agree": 2, "disagree": 0}, "on_each_pair's_order": {"agree": 1, "disagree": 0}, "mean_difference": -0.245, "mean_absolute_difference_as_percent_of_the_mean_size": 10.3, "mean_absolute_difference_in_changes_between_members_as_percent_of_their_mean_size": 8.6}, "RPBE against r²SCAN+rVV10": {"on_each_member's_sign": {"agree": 2, "disagree": 0}, "on_each_pair's_order": {"agree": 1, "disagree": 0}, "mean_difference": -0.635, "mean_absolute_difference_as_percent_of_the_mean_size": 26.6, "mean_absolute_difference_in_changes_between_members_as_percent_of_their_mean_size": 2.9}}}, {"quantity": "the reaction energy, in eV", "methods_and_checks": ["Plane-wave PAW DFT on slabs in the DFT code, with no zero-point terms. A learned potential proposed the structures, r²SCAN+rVV10 converged them, and any other method is a single point on those. This sort of step missed our check against measurements. Against 6 measured barriers to the desorption of H₂ from Si, Ge and diamond, and of HCl and HBr from Ge, with zero-point terms added and the lowest of our mechanisms for each, r²SCAN+rVV10 was off by 0.33 eV on average (15% of their mean size), and too high in 4. On the same structures the error was 0.34 eV (15%) in HSE06-D3(BJ), 0.43 eV (19%) in rev-vdW-DF2, 0.49 eV (21%) in RPBE. Of 8 differences over 0.3 eV between those cases, r²SCAN+rVV10 had the right sign in 8, and was off by 0.63 eV (39%) on average. Most of the references rest on desorption peaks with an assumed prefactor, and are uncertain by about 15%. The largest misses, on diamond, are each for one mechanism. RPBE has no dispersion term, so can put a state that dispersion binds, as it does a large adsorbed molecule, far too high. The methods' agreement is therefore also counted without it."], "members": [{"member": "at two top atoms that face each other across a trough (Ge–Br and Ge–H)", "r²SCAN+rVV10": 2.56, "HSE06-D3(BJ)": 2.68, "rev-vdW-DF2": 2.33, "RPBE": 1.89}, {"member": "at two top atoms that face each other across a trough (Ge–Br and Sn–H)", "r²SCAN+rVV10": 2.21, "HSE06-D3(BJ)": 2.34, "rev-vdW-DF2": 1.95, "RPBE": 1.53}], "agreement": {"margin": 0.03, "all methods but RPBE": {"on_each_member's_sign": {"agree": 2, "disagree": 0}, "on_each_pair's_order": {"agree": 1, "disagree": 0}}, "all methods": {"on_each_member's_sign": {"agree": 2, "disagree": 0}, "on_each_pair's_order": {"agree": 1, "disagree": 0}}, "HSE06-D3(BJ) against r²SCAN+rVV10": {"on_each_member's_sign": {"agree": 2, "disagree": 0}, "on_each_pair's_order": {"agree": 1, "disagree": 0}, "mean_difference": 0.125, "mean_absolute_difference_as_percent_of_the_mean_size": 5.2, "mean_absolute_difference_in_changes_between_members_as_percent_of_their_mean_size": 2.9}, "rev-vdW-DF2 against r²SCAN+rVV10": {"on_each_member's_sign": {"agree": 2, "disagree": 0}, "on_each_pair's_order": {"agree": 1, "disagree": 0}, "mean_difference": -0.245, "mean_absolute_difference_as_percent_of_the_mean_size": 10.3, "mean_absolute_difference_in_changes_between_members_as_percent_of_their_mean_size": 8.6}, "RPBE against r²SCAN+rVV10": {"on_each_member's_sign": {"agree": 2, "disagree": 0}, "on_each_pair's_order": {"agree": 1, "disagree": 0}, "mean_difference": -0.675, "mean_absolute_difference_as_percent_of_the_mean_size": 28.3, "mean_absolute_difference_in_changes_between_members_as_percent_of_their_mean_size": 2.9}}}]}